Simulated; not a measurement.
{"formula": "Pm2O3", "space_group": "P-3m1", "property": "infrared spectrum", "method": {"name": "r²SCAN, from the harmonic vibrations at Γ and the Born charges", "program": "our DFT code", "known_error": "In our tests of r²SCAN on 200 measured infrared and Raman lines of 41 crystals, half of the frequencies were within 1.6% and nine in ten within 7%, soft ones worst, but no intensity was compared with a measurement; none of those tests used our PAW files with 4f in the core."}, "notes": ["By symmetry, the optical modes are 2A1g + 2Eg, seen in Raman spectra alone; and 2A2u + 2Eu, seen in infrared spectra alone.", "Only a few kinds of bond are examined in naming a mode's motion, so it may also stretch others.", "The lines are at their harmonic, transverse frequencies. Stability away from Γ wasn't calculated. Intensities are areas, averaged over directions and for a mole of the formula as it's written. A relative one has the largest as 100, and is null where symmetry forbids the line. Brackets give the direction of the field that is absorbed. Only the main shares of the kinetic energy are given.", "The remaining notes are on the crystal's structure and ground state.", "A real form can lie above another if it is made at high pressure or temperature. DFT can also misrank two forms, as r²SCAN puts rutile above anatase, and hcp Co above bcc.", "Pm is calculated as trivalent, with its 4f electrons held in the core, so their moment and levels are left out. Its PAW file is pslibrary's, regenerated with an added f projector that was set by agreement with VASP.", "The gap in r²SCAN is usually too narrow, but the 4f levels that are left out, above all Pr's and Tb's, can really lie inside a wide gap, and make the real one narrower still."], "caution": "The crystal's structure or ground state is in some doubt; see the notes after the results.", "structure": {"cell": {"a": 3.812, "c": 5.983}, "sites": [["Pm", "2d", "1/3", "2/3", 0.2481], ["O", "1a", 0, 0, 0], ["O", "2d", "1/3", "2/3", 0.6455]], "relaxed_in": "r²SCAN", "starting_structure": "a calculated one from the Materials Project"}, "values": {"infrared_active_lines": 4, "strongest_line_cm-1": 208, "its_intensity_km_per_mol": 1769, "total_intensity_km_per_mol": 4323, "highest_polar_longitudinal_frequency_cm-1": 599, "lines": [{"frequency_cm-1": 108, "symmetry": "Eg", "relative_intensity": null, "raman_active": true, "kinetic_energy": "Pm 97%"}, {"frequency_cm-1": 201, "symmetry": "A1g", "relative_intensity": null, "raman_active": true, "kinetic_energy": "Pm 98%"}, {"frequency_cm-1": 208, "symmetry": "Eu (⊥ c)", "relative_intensity": 100, "raman_active": false, "kinetic_energy": "O 92%", "motion": "stretches Pm–O"}, {"frequency_cm-1": 233, "symmetry": "A2u (∥ c)", "relative_intensity": 67, "raman_active": false, "kinetic_energy": "O 87%", "motion": "stretches Pm–O"}, {"frequency_cm-1": 434, "symmetry": "Eu (⊥ c)", "relative_intensity": 73, "raman_active": false, "kinetic_energy": "O 94%"}, {"frequency_cm-1": 444, "symmetry": "A1g", "relative_intensity": null, "raman_active": true, "kinetic_energy": "O 98%"}, {"frequency_cm-1": 469, "symmetry": "A2u (∥ c)", "relative_intensity": 5, "raman_active": false, "kinetic_energy": "O 99%"}, {"frequency_cm-1": 474, "symmetry": "Eg", "relative_intensity": null, "raman_active": true, "kinetic_energy": "O 97%"}]}, "ground_state": {"method": "r²SCAN", "program": "our DFT code", "energy_above_hull_meV_per_atom": 11, "magnetic_order_without_4f_moments": "none"}, "repeats": [{"of": "the infrared spectrum", "report": ["Where the record gives no value, any figure that this repeat has for it isn't a value either.", "The force constants were calculated again, by displacements in VASP with r²SCAN, on the first calculation's structure, with no atom relaxed again. The highest mode lies at 467 cm⁻¹. The line at 208 cm⁻¹ moves to 205. The strengths rest on Born charges from finite fields in VASP with r²SCAN. The strongest line, at 205 cm⁻¹ and of symmetry Eu, has 1787 km/mol for each formula unit. All the infrared modes together have 4323, or 57.41 km/mol for each Å³. The strongest has 41% of the whole spectrum's strength.", "The f projector that our DFT code uses for Pm was set by agreement with VASP, so the two codes aren't wholly independent here."]}], "notes_on_the_results": {"notes": ["The Born charges, as means over directions and each element's atoms, are 3.90 for Pm and −2.60 for O.", "The remaining notes are on the crystal's structure and ground state.", "The crystal lies 11 meV per atom above another structure of this formula, one from the Materials Project in space group Ia-3."]}, "run_times": {"this_property": ["Our DFT code, r²SCAN DFPT Γ-point phonons, permittivity and Born charges with their ground state (5 atoms, 144 k-points, 144-point k-mesh for the field's response in a reduced basis, 864-point k-mesh for the sum of the electric susceptibility): 57 s on 4 vCPUs (AMD EPYC)."]}}